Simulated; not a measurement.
{"formula": "SrLaAu3", "space_group": "Cmcm", "property": "optical response and colour of a metal", "method": {"name": "r²SCAN", "program": "dft", "known_error": "In our tests on 21 metals, its reflectance near 633 nm missed the measured one by 4 percentage points in the median, but by 19 to 28 in copper, TiN and AuAl₂, and in an earlier test by 38 in VN."}, "notes": ["The spectrum is that of independent particles, without local fields or spin–orbit coupling. The free electrons' damping isn't calculated, but taken as 0.1 eV. The transitions between bands are smeared by 0.1 eV, and their lifetimes, which would smooth peaks and dips, are left out.", "A reflectance is a flat surface's at normal incidence, and the colour is that of its mirror reflection in daylight. They and ε are means over polarisations. The film is free-standing and has that mean ε, and the sunlight is AM1.5G. The sphere is far smaller than the wavelength, and a value for a range is a mean over photon energy. The dip is the lowest clear local minimum from 390 to 750 nm, and its place is only rough.", "r²SCAN puts the filled d bands of Au too high, so any transitions from them begin too low, in a true metal by some tenths of an eV. r²SCAN misplaces the f levels of La, so the transitions from or to them are unreliable.", "The lowest plasmon is taken as the first energy at which ε₁ rises through zero with an ε₂ under 2, or under 5 if that zero is sharp. The strongest peak of energy loss can lie far higher. Over 8 eV ε₁ often grazes zero, so the plasmon can be many eV wide, and another zero could have counted. Its energy hasn't been tested against measurement."], "structure": {"cell": {"a": 4.049, "b": 28.891, "c": 4.596}, "sites": [["Sr", "4c", 0, 0.0706, 0.25], ["La", "4c", 0, 0.7986, 0.25], ["Au", "4c", 0, 0.3793, 0.25], ["Au", "4c", 0, 0.474, 0.25], ["Au", "4c", 0, 0.6856, 0.25]], "relaxed_in": "r²SCAN", "starting_structure": "a calculated one from the Alexandria database"}, "values": {"unscreened_plasma_energy_of_free_electrons_eV": 3.55, "least_unscreened_plasma_energy_over_polarisations_eV": 2.33, "polarisation_of_plasmon_and_onset": "along c", "lowest_plasmon_eV": 11.45, "interband_onset_eV": null, "reflectance_percent": {"450 nm": 48, "550 nm": 44, "633 nm": 54, "650 nm": 56}, "permittivity_at_633_nm": {"ε1": -5.0, "ε2": 11}, "dip_in_reflectance": {"wavelength_nm": 550, "reflectance_percent": 44}, "interband_ε2": {"0.5 eV": 41, "0.75 eV": 37, "1 eV": 33, "1.25 eV": 26, "1.5 eV": 19, "2 eV": 10, "3 eV": 6.7, "5 eV": 6.0}, "plasmonic_quality_−ε1/ε2_at_633_nm": 0.47, "colour_CIELAB": {"L*": 73, "a*": 6, "b*": 0, "C*": 6}, "sunlight_absorbed_by_an_opaque_piece_percent": 43, "daylight_through_a_10_nm_film_percent": 40, "width_of_hyperbolic_range_eV": 0.0, "absorption_of_a_small_sphere_in_water_um2_per_um3": {"400 to 700 nm": 27, "700 to 1350 nm": 6.7}, "mean_interband_ε2_from_800_to_2500_nm": 32}, "ground_state": {"method": "r²SCAN", "program": "dft", "energy_above_hull_meV_per_atom": 13, "magnetic_order": "none"}, "notes_on_the_results": {"notes": ["The free electrons' plasma energy is 3.55 eV (3.6 along a, 2.3 along b and 4.4 along c). The plasmon is given for light polarised along c, where the crystal conducts best. That polarisation's ε₁ first rises through zero at 3.64 eV, but with an ε₂ of 5.9 that is too damped to count as a plasmon. The lowest zero that is sharp, or has little loss, is the plasmon at 11.45 eV.", "For light polarised along c, the ε₂ of the transitions between bands is already over 1 at 0.3 eV, the lowest energy that is looked at, so no onset is given. A clear window, in which it stays under 1 just above the plasmon, is looked for only where the plasmon lies under 5 eV.", "At 633 nm, by axis, ε is −2.4 + 5.3i along a, −8.2 + 15i along b and −4.3 + 11i along c. Depending on the polarisation, it reflects 45% along a, 62% along b and 54% along c, a contrast of 17 points.", "The absorption of a small sphere of it in water has no strong, clear peak between 0.5 and 5 eV, but rises to 62 μm² per μm³ by 5 eV. The sphere's plasmon needs ε₁ near −3.5 and a small ε₂.", "From 2.16 eV to 4.39 eV, ε₁ is negative for one polarisation and positive for another, and that is the widest of several such stretches. But to count as hyperbolic it has to be larger in size than ε₂ in both, and no such range is 0.05 eV wide. Within that stretch it comes nearest at 2.72 eV, where ε is 2.2 + 6.5i along a, −6.8 + 9.6i along b and −4.4 + 8.8i along c."]}, "run_times": {"this_property": ["r²SCAN single point with independent-particle optics (10 atoms, 384 k-points, 192-point k-mesh for the optics, 190 bands, k·p interpolation between the k-points): 3.2 min on 4 vCPUs (AMD EPYC)."]}}